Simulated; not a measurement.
{"step": "HCN* → CN* + H*", "face": "CoSi(100)", "about": "Part of a network of reactions for the thermal atomic layer deposition of CoSi on itself. The slab was cut from the crystal at rev-vdW-DF2's lattice (a = 4.419 Å), and is 7.5 Å thick, with its lowest 50% of atoms held and Co and Si outermost. In rev-vdW-DF2 it had the lowest surface energy, by only 1 to 3%, of 29 endings of 6 low-index faces that aren't polar, each in its smallest cell, at chemical potentials midway between those of the film's equilibria with its two neighbouring solids. In rev-vdW-DF2's tests of this slab with Cl, CO and an adatom, a finer k-mesh than the energies' moved an energy of adsorption by up to 0.008 eV (0.5%), a wider cell (where the site was the same) by 0.005 eV (0.3%), and more held layers by 0.01 eV (0.7%), where the percentages are of those energies' mean size. The clean slab has no moment in rev-vdW-DF2, but r²SCAN+rVV10 has a magnetic state that is 20 meV an atom lower, which isn't used.", "method": "Plane-wave PAW DFT in our DFT code. rev-vdW-DF2 made the structures and vibrations, from starts that learned potentials proposed, and r²SCAN+rVV10, optB88-vdW and RPBE are single points on those structures. optB88-vdW is close kin to rev-vdW-DF2, so their agreement shows little, and RPBE has no dispersion, so it binds large fragments too weakly. A star marks what is adsorbed. Each fragment is alone in its cell on a clean face, where a film that grows is crowded and rough. Energies are electronic, with no zero-point energy unless they say so. The slab is Co48Si48, with its lowest 48 atoms held, in a cell of 1.17 nm² by 22.5 Å, with a dipole correction. Its k-mesh is 2×2 shifted for structures and 3×3 for energies, which are extrapolated from a Gaussian smearing of 0.2 eV. Each energy had a search for lower electronic states. rev-vdW-DF2's also tested for a magnet, and the other methods have spin only where it found one. Wavenumbers are with the slab held still, so by the reduced mass the stretch of a bond to one of its atoms is too low, by up to about half where that atom is much the lighter. Reactants and products are each at their lowest found, and apart, from runs that aren't among those timed here. Free molecules and solids were relaxed in rev-vdW-DF2 too, in cells and meshes of their own, and each method has one cutoff for them and the slab. Atoms count as bonded within 1.22 times the sum of their covalent radii plus 0.1 Å, and hollows of different stacking aren't told apart.", "search": "The learned potential PET-MAD began 18 scans and 40 guesses with the bonds half made, and refined the lowest, which it also tried at 24 other places. Another learned potential climbed from 32 copies of the lowest tops. DFT tried 2 of the lowest paths, and a lower one may exist. Moves between sites and conformers are taken to be faster than the step. One calculator jumped between all these structures, which is the likely cause of any warning on its trajectory's energy.", "known_errors": ["Against 15 barriers of small molecules on Ru, Rh, Ir and NiAl, derived from measurements (three are those of functionals that match molecular beams, one of them RPBE), the mean absolute error was 0.41 eV (46% of the mean size) in rev-vdW-DF2, 0.50 (55%) in r²SCAN+rVV10, 0.35 (39%) in optB88-vdW and 0.16 (18%) in RPBE. On average rev-vdW-DF2 put the 7 from the gas 0.56 eV (77%) too low, the 5 splittings on the surface 0.29 eV (31%) too low and the 3 recombinations 0.28 eV (22%) too high. In rev-vdW-DF2, 29 differences between them of over 0.2 eV (0.87 on average) were 58% off, and 86% had the right sign. So rev-vdW-DF2 missed our pass mark (0.2 eV and 25%, with differences under 50% off and 85% right in sign). RPBE met it. Trends between faces are barely tested. No measured case had a halogen, a precursor or a large ligand, or was on Mo or a silicide.", "A random 162 steps were searched again on PET-MAD alone, about three times as hard and from another seed. In rev-vdW-DF2 its top was over 0.1 eV lower (about 14% of a typical barrier) in 24, and that much higher in 11. Only 10 of the lower ones were converged saddles that lead to the products, and those were at most 0.5 eV lower.", "As a test of the program alone, VASP made r²SCAN+rVV10 single points on the same structures for 1099 steps of smaller fragments without spin. Its barriers differed from our DFT code's by a mean 0.004 eV (0.6% of their mean size), and by at most 0.03."], "outcome": "The top is a saddle that was converged on DFT's forces, with a negative curvature along its mode. DFT relaxations from its two sides gave the structures before and after it. Those could stop at 0.05 eV/Å, so either may be a shelf and no true minimum.", "top_above_the_reactants_eV": {"rev-vdW-DF2": 0.63, "r²SCAN+rVV10": 0.61, "optB88-vdW": 0.67, "RPBE": 0.65, "range": "0.06 eV, 9% of their mean size (0.06 eV without RPBE)"}, "top_above_the_free_molecule_eV": {"rev-vdW-DF2": -0.63, "r²SCAN+rVV10": -0.87, "optB88-vdW": -0.53, "RPBE": -0.02, "range": "0.85 eV, 166% of their mean size (0.34 eV without RPBE)", "signs": "too near zero to tell"}, "reaction_energy_eV": {"rev-vdW-DF2": 0.12, "r²SCAN+rVV10": 0.09, "optB88-vdW": 0.11, "RPBE": 0.09, "range": "0.03 eV, 29% of their mean size (0.03 eV without RPBE)", "signs": "agree"}, "rates": {"about": "By transition-state theory, at kT/h over the highest in free energy of the top and the two sides, with no tunnelling, diffusion or count of equivalent paths. Where two fragments meet, a constant is per site, and is to be multiplied by both coverages. The adsorbate's atoms vibrate harmonically on a rigid slab, with imaginary modes and those under 50 cm⁻¹ raised to that, which understates the entropy of what is loosely bound.", "°C": [200, 300, 400], "forward": {"rev-vdW-DF2_zero_point_change_to_the_top_eV": -0.13, "rev-vdW-DF2_prefactor_over_the_top_at_300_°C_per_s": "9.1e+12", "log10_rate_constant_per_s": {"rev-vdW-DF2": [7.6, 8.6, 9.3], "r²SCAN+rVV10": [7.8, 8.8, 9.4], "optB88-vdW": [7.1, 8.2, 9.0], "RPBE": [7.4, 8.4, 9.1], "range": [0.7, 0.6, 0.4], "range_without_RPBE": [0.7, 0.6, 0.4]}}, "backward": {"rev-vdW-DF2_zero_point_change_to_the_top_eV": -0.03, "rev-vdW-DF2_prefactor_over_the_top_at_300_°C_per_s": "1.2e+13", "log10_rate_constant_per_s": {"rev-vdW-DF2": [7.9, 8.8, 9.5], "r²SCAN+rVV10": [7.8, 8.8, 9.5], "optB88-vdW": [7.3, 8.4, 9.1], "RPBE": [7.3, 8.4, 9.1], "range": [0.6, 0.4, 0.4], "range_without_RPBE": [0.6, 0.4, 0.4]}}, "from_the_gas": {"about": "Of an ideal gas that is trapped at every collision, and then either leaves or takes this step, on 15 sites a nm².", "collisions_per_site_and_s_at_10_Pa": [16000.0, 14000.0, 13000.0], "log10_chance_per_collision": {"rev-vdW-DF2": [0.0, 0.0, 0.0], "r²SCAN+rVV10": [0.0, 0.0, 0.0], "optB88-vdW": [0.0, 0.0, 0.0], "RPBE": [-2.6, -2.7, -2.7], "range": [2.6, 2.7, 2.7], "range_without_RPBE": [0.0, 0.0, 0.0]}}}, "in_rev-vdW-DF2": {"apart": {"HCN*": "C to 1 Co; N to 1 Co and 1 Si", "CN*": "C to 1 Co and 1 Si; N to 1 Si", "H*": "H to 1 Co and 1 Si"}, "along_the_path": {"before": {"eV_against_the_top_on_the_structures_mesh": -0.22, "parting_C1–H2_Å": 1.11, "bonded": "C to 1 Co and 1 Si; N to 1 Si"}, "top": {"eV_against_the_top_on_the_structures_mesh": 0.0, "parting_C1–H2_Å": 1.51, "bonded": "C to 1 Co and 1 Si; H to 1 Co; N to 1 Si"}, "after": {"eV_against_the_top_on_the_structures_mesh": -0.36, "parting_C1–H2_Å": 2.74, "bonded": "C to 1 Co and 1 Si; H to 2 Co; N to 1 Si"}}, "at_the_top": {"bonds_to_the_slab_Å": {"C1–Co(s)": [1.75], "C1–Si(s)": [2.1], "H2–Co(s)": [1.54], "N3–Si(s)": [1.97]}, "own_bonds_Å": {"C1–N3": 1.22}, "bader_charge_e": -0.89, "bader_charges_e": {"C1": 0.5, "H2": 0.0, "N3": -1.39}, "work_function_eV": {"clean": 4.79, "with_it": 4.98}, "d_band_centre_of_the_bonded_atoms_when_clean_eV": -1.05, "largest_move_of_a_slab_atom_Å": 0.31, "wavenumbers_cm-1": "611i 135 267 313 400 440 575 1771 1830", "structure_Å": "C1 0.00 0.00 1.40; H2 1.51 -0.03 1.52; N3 -0.97 0.44 1.99; Si(s) -1.43 0.89 0.13; Co(s) 1.09 -0.36 0.08"}}, "notes": ["No barrier was sought between the gas and its adsorbed state."], "run_times": ["a search for a fragment's poses with the learned potential PET-MAD (99 atoms): 241 s on 16 vCPUs (AMD EPYC).", "a search for a step's saddles with the learned potential PET-MAD (99 atoms): 1,299 s on 16 vCPUs (AMD EPYC).", "rev-vdW-DF2 search for a saddle and its ends in our DFT code, with the learned potential PET-MAD choosing the steps, 2 runs (99 atoms): 279 to 966 s each on 16 vCPUs (AMD EPYC).", "rev-vdW-DF2 relaxation of a slab in our DFT code (96 atoms): 26 s on 16 vCPUs (AMD EPYC).", "rev-vdW-DF2 single point on a slab in our DFT code, with a search for lower electronic states, 3 runs (96 to 99 atoms): 20 to 584 s each on 16 vCPUs (AMD EPYC).", "r²SCAN+rVV10 single point on a slab in our DFT code, with a search for lower electronic states, 2 runs (96 to 99 atoms): 140 to 279 s each on 16 vCPUs (AMD EPYC).", "optB88-vdW single point on a slab in our DFT code, with a search for lower electronic states, 2 runs (96 to 99 atoms): 38 to 83 s each on 16 vCPUs (AMD EPYC).", "RPBE single point on a slab in our DFT code, with a search for lower electronic states, 2 runs (96 to 99 atoms): 33 to 54 s each on 16 vCPUs (AMD EPYC).", "searches for saddles and their ends with a learned potential, and not DFT (99 atoms): 7 s on one shared H100.", "rev-vdW-DF2 force constants of an adsorbate by finite differences in our DFT code (99 atoms): 504 s on 16 vCPUs (AMD EPYC)."]}